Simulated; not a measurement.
{"formula": "Ti5Si3", "space_group": "I4/mcm", "property": "plasma frequency and Fermi velocity", "method": {"name": "r²SCAN", "program": "The DFT code and BoltzTraP2 26.3.1", "known_error": "In our tests on 28 metals, its plasma frequencies missed the measured ones by 13% in the median and were mostly too high, most of all in the magnets Fe and FeSn, at 1.7 and 2.6 times the measured."}, "notes": ["BoltzTraP2 interpolated the bands from 292 irreducible k-points. The sums over the Fermi surface are at 300 K, without spin–orbit coupling. The plasma frequency is Drude's, unscreened. All electrons are taken to have one mean free path λ, which isn't calculated. Correlations that make electrons heavier are left out.", "These are the figures of the magnetic order that is given, and can change much with that order."], "caution": "The crystal's structure or ground state is in some doubt; see the notes after the results.", "structure": {"cell": {"a": 6.545, "c": 11.481}, "sites": [["Ti", "4c", 0, 0, 0], ["Ti", "16l", 0.1666, 0.6666, 0.1505], ["Si", "4a", 0, 0, 0.25], ["Si", "8h", 0.3706, 0.8706, 0]], "relaxed_in": "r²SCAN", "starting_structure": "a calculated one from the Alexandria database"}, "values": {"plasma_frequency_eV": 2.18, "rms_fermi_velocity_1e5_m_per_s": 1.97, "resistivity_times_mean_free_path_1e-16_ohm_m2": 23.0, "lowest_plasma_frequency_eV": 1.46, "highest_plasma_frequency_eV": 2.47, "resistivity_times_mean_free_path_along_best_axis_1e-16_ohm_m2": 18.3, "resistivity_times_mean_free_path_along_worst_axis_1e-16_ohm_m2": 46.7}, "ground_state": {"method": "r²SCAN", "program": "dft", "energy_above_hull_meV_per_atom": 47, "magnetic_order": "antiferromagnetic"}, "notes_on_the_results": {"notes": ["The plasma frequency is 2.47 eV in the ab plane and 1.46 along c, with a root mean square of 2.18.", "The resistivity times λ is 18.3 × 10⁻¹⁶ Ω m² in the ab plane and 46.7 along c, with a harmonic mean of 23.0.", "The remaining notes are on the crystal's structure and ground state.", "The crystal lies 47 meV per atom above another structure of this formula, a measured one (COD 1541130) in space group P6_3/mcm.", "DFT often gives a metal weak moments that the real one lacks, so this one's may not be real."]}, "run_times": {"this_property": ["r²SCAN single point with band energies, 7 runs (32 atoms, 216 k-points, spin-polarised): from 53 s (bands at 24 k-points) to 3.2 min (bands at 320 k-points) on 16 vCPUs, summing to 15 min.", "BoltzTraP2, band interpolation and Boltzmann transport, 4 runs (32 atoms, 42 bands): from 7 s (24 irreducible k-points) to 8 s (292 irreducible k-points) on 4 vCPUs (AMD EPYC), summing to 30 s.", "Together these used 4.0 vCPU-hours."]}}